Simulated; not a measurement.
{"formula": "YFe4Ni8", "space_group": "I4/mmm", "property": "orbital make-up of the electronic states", "method": {"name": "r²SCAN, with Löwdin's projections of the states", "program": "our DFT code", "known_error": "In our tests on 61 crystals, our DFT code and VASP agreed within 0.05 eV on a centre and 1 point on a share nine times in ten, but another choice of orbitals often changes a share by 10 to 60% of itself, and typically moves a centre by 0.1 eV, or by 0.3 for an early metal's d and 0.7 for a metal's p."}, "notes": ["Our DFT code projects the states on free atoms' orbitals, made orthogonal by Löwdin's method, and our own script averages over energy, so counts and shares are approximate.", "A shell's centre is the mean energy of the middle 80% of its filled states, over all its element's atoms, and its marks are the means around their 10% and 90% points. Its count includes its share of the bonds, so a formally empty shell has one too.", "Energies are from the Fermi level, and states are counted down to −12 eV, or −17 for Y 4d. A shell may have gaps between its marks, so its centre is a mean and needn't be a level. Weight in a distant band can pull a mark far out, and the centre too.", "Densities of states are of both spins, and are converged to about 5%, except beside narrow peaks and in dips. Those at the Fermi level are averaged over about 0.1 eV, so beside a steep edge they take in its tail.", "The rest of the states lies in shells that aren't named, such as most elements' outer s, or in no orbital, as between the atoms. Most metals' empty p shells aren't projected on, so their neighbours' counts and shares take in part of that weight.", "The d shell of Y is wide enough to take in part of the neighbours' states, so its weight in the filled states and at the Fermi level can be too high.", "The remaining notes are on the crystal's structure and ground state.", "r²SCAN puts the magnetic metals Cr, Fe and Co too low in energy beside many of their compounds, so one that has been made can seem unstable, most of all where that element is among its competing phases.", "r²SCAN can give a metal moments that are too large, or that the real one lacks, and can choose the wrong order."], "values": {"filled_shells": {"Y 4d": {"electrons_per_atom": 2.3, "centre_eV": -3.03, "lower_mark_eV": -5.5, "upper_mark_eV": -1.0}, "Fe 3d": {"electrons_per_atom": 6.7, "centre_eV": -3.22, "lower_mark_eV": -5.1, "upper_mark_eV": -1.1}, "Ni 3d": {"electrons_per_atom": 8.8, "centre_eV": -2.42, "lower_mark_eV": -4.1, "upper_mark_eV": -1.0}}, "states_at_the_fermi_level_per_eV_per_atom": 0.96, "mean_states_per_eV_per_atom_in_ranges_from_the_fermi_level": {"−1.5 to 0 eV": 1.02, "−0.3 to 0 eV": 0.69, "0 to 0.3 eV": 0.94, "0 to 1.5 eV": 0.87}, "shares_at_the_fermi_level_percent": {"Ni 3d": 62, "Fe 3d": 23, "Y 4d": 3, "the rest": 12}, "states_at_the_fermi_level_per_eV_per_atom_of_its_element": {"Y 4d": 0.36, "Fe 3d": 0.71, "Ni 3d": 0.97}}, "structure": {"cell": {"a": 8.3, "c": 4.682}, "sites": [["Y", "2a", 0, 0, 0], ["Fe", "8f", 0.25, 0.25, 0.25], ["Ni", "8i", 0.3543, 0, 0], ["Ni", "8j", 0.2735, 0.5, 0]], "relaxed_in": "r²SCAN", "starting_structure": "a calculated one from the Alexandria database"}, "ground_state": {"method": "r²SCAN", "program": "our DFT code", "energy_above_hull_meV_per_atom": 79, "magnetic_order": "ferromagnetic"}, "notes_on_the_results": {"notes": ["Within 1.5 eV of the Fermi level the density of states, per eV and atom and averaged over about 0.1 eV, is highest (2.18) at the lower end of that range. Within 1.5 eV of the Fermi level it is lowest (0.42) at −0.30 eV."]}, "run_times": {"this_property": ["Our DFT code, r²SCAN single point with density of states (13 atoms, 9×9×9 k-mesh, 16×16×16 k-mesh for the density of states, spin-polarised): 2.0 min on 16 vCPUs (AMD EPYC)."]}}